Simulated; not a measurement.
{"formula": "La2NiIrZn4", "space_group": "Amm2", "property": "surface energy and work function", "of": {"face": "(1 0 0)", "terminations": ["Zn, with LaNi at 1.45 Å beneath it as cut", "Zn, with LaIr at 1.59 Å beneath it as cut"]}, "method": {"name": "r²SCAN on a slab", "program": "dft", "known_error": "In our r²SCAN tests, work functions were 0.2 eV too low on average and up to 0.7 (37 faces of 16 crystals), and five elements' mean surface energies within 21% of measurement; compounds' are untested."}, "notes": ["The slab has no spin, so any moment that Ni would take up at the face is left out.", "The surface stress is rough: in our test on one face of a metal, it went from 0.8 to 1.9 N/m with the mesh and the thickness.", "The slab's two sides differ, so its energy and stress are their means, and any pair of numbers is in the order of the terminations.", "The slab is bare and stoichiometric. A learned potential (PET-OMat) chose its cut and starting positions, from which r²SCAN relaxed it, with its middle held. A reconstruction may have been missed, and no other thickness was tried.", "The values leave out spin–orbit coupling."], "structure": {"cell": {"a": 7.626, "b": 4.051, "c": 9.928}, "sites": [["La", "2a", 0, 0, 0], ["La", "2b", 0.5, 0, 0.1167], ["Ni", "2a", 0, 0, 0.2688], ["Ir", "2b", 0.5, 0, 0.8418], ["Zn", "4c", 0.1902, 0, 0.7181], ["Zn", "4c", 0.2916, 0, 0.3929]], "relaxed_in": "r²SCAN", "starting_structure": "a calculated one from the Open Quantum Materials Database", "slab": {"atoms": 16, "thickness_A": 15.3, "surface_cell": {"a": 4.05, "b": 5.36, "gamma": 67.8}}}, "values": {"mean_surface_energy_J_per_m2": 1.14, "work_function_eV": [3.96, 3.81], "mean_tensile_surface_stress_averaged_over_directions_N_per_m": 0.7, "outer_atoms_move_out_from_slab_middle_A": [{"Zn": -0.17}, {"Zn": -0.15}]}, "ground_state": {"method": "r²SCAN", "program": "dft", "energy_above_hull_meV_per_atom": 10, "magnetic_order": "none"}, "notes_on_the_results": {"notes": ["The cut breaks 19.9 La–Zn (3.19 to 3.27 Å), 9.9 Zn–Zn (2.78 Å), 5.0 Ir–Zn (2.66 Å), 5.0 La–La (3.99 Å) and 5.0 Ni–Zn (2.54 Å) bonds per nm², for the two new faces together.", "Another cut of this face gives 1.24 J/m², as the mean of its two sides."]}, "run_times": {"this_property": ["The learned potential PET-OMat, first guess at the structure, which DFT may not use (8 atoms): 9 s on 4 vCPUs (AMD EPYC).", "The learned potential PET-OMat, screening and relaxations of candidate slabs, 3 runs (at most 112 atoms): from 45 s (1 face) to 4.3 min (13 faces) on 16 vCPUs (AMD EPYC), summing to 5.9 min.", "r²SCAN relaxation in a fixed cell, 4 runs (cell with vacuum): from 63 s (16 atoms, 81 k-points, 5 steps) to 3.8 min (32 atoms, 35 k-points, 6 steps) on 16 vCPUs, summing to 7.2 min.", "r²SCAN single point, 8 runs: from 17 s (8 atoms, 1,568 k-points) to 3.8 min (48 atoms, 48 k-points, cell with vacuum) on 16 vCPUs, summing to 13 min.", "Together these used 6.9 vCPU-hours.", "These runs were for 4 cuts of its faces together."]}}